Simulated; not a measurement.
{"formula": "Rh2PtZn4", "space_group": "I4/mmm", "property": "Bader charges", "method": {"name": "r²SCAN, with Bader's analysis of the density", "program": "our DFT code", "known_error": "In our tests on over 100 crystals, our DFT code's and VASP's mean charges of an element differed by 0.01 e in the median, and by about 0.3 e at most, in perchlorates, where our DFT code's match a calculation with all the electrons."}, "notes": ["A Bader charge is not an oxidation state: in a salt it's usually smaller, and in an alloy it also counts how the atoms share the space.", "Our own script averages the atoms' charges, and gives any maximum of the density on a bond between two like atoms of a non-metal or metalloid to those atoms.", "Electrons between the atoms, as in an electride, count as an atom's unless the density has a maximum there.", "The values leave out spin–orbit coupling."], "structure": {"cell": {"a": 5.887, "c": 6.029}, "sites": [["Rh", "4c", 0, 0.5, 0], ["Pt", "2a", 0, 0, 0], ["Zn", "8f", 0.25, 0.25, 0.25]], "relaxed_in": "r²SCAN", "starting_structure": "a calculated one from the Alexandria database"}, "values": {"mean_charges_e": {"Rh": -0.55, "Pt": -0.86, "Zn": 0.49}, "mean_basin_volumes_Å3": {"Rh": 17.8, "Pt": 19.6, "Zn": 12.3}}, "ground_state": {"method": "r²SCAN", "program": "our DFT code", "energy_above_hull_meV_per_atom": 20, "magnetic_order": "none"}, "run_times": {"this_property": ["Our DFT code, r²SCAN single point with Bader charges (7 atoms, 864 k-points): 22 s on 4 vCPUs (AMD EPYC)."]}}